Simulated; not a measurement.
{"formula": "TiCoZnAl", "space_group": "F-43m", "property": "plasma frequency and Fermi velocity", "method": {"name": "r²SCAN", "program": "The DFT code and BoltzTraP2 26.3.1", "known_error": "In our tests on 28 metals, its plasma frequencies missed the measured ones by 13% in the median and were mostly too high, most of all in the magnets Fe and FeSn, at 1.7 and 2.6 times the measured."}, "notes": ["BoltzTraP2 interpolated the bands from 512 irreducible k-points. The sums over the Fermi surface are at 300 K, without spin–orbit coupling, averaged over magnetic domains. The plasma frequency is Drude's, unscreened. All electrons are taken to have one mean free path λ, which isn't calculated. Correlations that make electrons heavier are left out.", "These are the figures of the magnetic order that is given, and can change much with that order.", "The remaining notes are on the crystal's structure and ground state.", "r²SCAN puts the magnetic metals Cr, Fe and Co too low in energy beside many of their compounds, so one that has been made can seem unstable, most of all where that element is among its competing phases.", "r²SCAN can give a metal moments that are too large, or that the real one lacks, and can choose the wrong order."], "caution": "Some of these results are doubtful; see the notes after them.", "values": {"plasma_frequency_eV": 0.84, "rms_fermi_velocity_1e5_m_per_s": 2.06, "resistivity_times_mean_free_path_1e-16_ohm_m2": 160}, "structure": {"cell": {"a": 5.966}, "sites": [["Ti", "4a", 0, 0, 0], ["Co", "4c", 0.25, 0.25, 0.25], ["Zn", "4d", 0.75, 0.75, 0.75], ["Al", "4b", 0.5, 0.5, 0.5]], "relaxed_in": "r²SCAN", "starting_structure": "a calculated one from the Open Quantum Materials Database"}, "ground_state": {"method": "r²SCAN", "program": "dft", "energy_above_hull_meV_per_atom": 100, "magnetic_order": "antiferromagnetic"}, "notes_on_the_results": {"notes": ["On their own k-mesh, these sums have 0.085 states per eV and atom at the Fermi level.", "In this method it has few carriers, whose number rests on a slight overlap of the bands, so these figures are only rough.", "The remaining notes are on the crystal's structure and ground state.", "In its magnetic order, a distortion strains the crystal by up to 0.3%, which is averaged out in the structure that is given."]}, "run_times": {"this_property": ["r²SCAN single point with band energies, 5 runs (8 atoms, 2,048 k-points, spin-polarised): from 24 s (bands at 213 k-points) to 36 s (bands at 320 k-points) on 16 vCPUs (AMD EPYC), summing to 2.6 min.", "BoltzTraP2, band interpolation and Boltzmann transport, 3 runs (8 atoms, 6 bands): from 4 s (213 irreducible k-points) to 5 s (512 irreducible k-points) on 4 vCPUs (AMD EPYC), summing to 14 s.", "Together these used 43 vCPU-minutes."]}}